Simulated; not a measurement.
{"formula": "SrPdIn4", "space_group": "Cmcm", "property": "surface energy and work function", "of": {"face": "(0 1 0)", "termination": "half a plane of In, with In at 1.20 Å beneath it as cut"}, "method": {"name": "r²SCAN on a slab", "program": "dft", "known_error": "In our r²SCAN tests, work functions were 0.2 eV too low on average and up to 0.7 (37 faces of 16 crystals), and five elements' mean surface energies within 21% of measurement; compounds' are untested."}, "notes": ["The surface stress is rough: in our test on one face of a metal, it went from 0.8 to 1.9 N/m with the mesh and the thickness.", "The cut leaves half of one plane on each side, and a face that ends in a whole plane can have very different values.", "The cut breaks 17.4 In–In (3.20 to 3.21 Å) and 17.4 Sr–In (3.32 to 3.64 Å) bonds per nm², for the two new faces together.", "The slab is bare and stoichiometric. A learned potential (PET-OMat) chose its cut and starting positions, from which r²SCAN relaxed it. A reconstruction may have been missed, and no other thickness was tried."], "structure": {"cell": {"a": 4.583, "b": 17.196, "c": 7.516}, "sites": [["Sr", "4c", 0, 0.3766, 0.25], ["Pd", "4c", 0, 0.7251, 0.25], ["In", "4a", 0, 0, 0], ["In", "4c", 0, 0.5697, 0.25], ["In", "8f", 0, 0.1851, 0.0511]], "relaxed_in": "r²SCAN", "starting_structure": "a calculated one from the Materials Project", "slab": {"atoms": 48, "thickness_A": 17.2, "surface_cell": {"a": 7.52, "b": 9.17, "gamma": 90.0}}}, "values": {"surface_energy_J_per_m2": 0.76, "work_function_eV": 4.03, "tensile_surface_stress_averaged_over_directions_N_per_m": 0.4, "outer_atoms_move_out_from_slab_middle_A": {"In": -0.23}}, "ground_state": {"method": "r²SCAN", "program": "dft", "energy_above_hull_meV_per_atom": 2, "magnetic_order": "none"}, "notes_on_the_results": {"notes": ["Another cut of this face gives 0.76 J/m², as the mean of its two sides."]}, "run_times": {"this_property": ["The learned potential PET-OMat, first guess at the structure, which DFT may not use (12 atoms): 11 s on 4 vCPUs (AMD EPYC).", "The learned potential PET-OMat, screening and relaxations of candidate slabs, 3 runs (at most 112 atoms): from 26 s (1 face) to 3.6 min (14 faces) on 16 vCPUs (AMD EPYC), summing to 4.7 min.", "r²SCAN relaxation in a fixed cell, 4 runs (cell with vacuum): from 35 s (24 atoms, 40 k-points, 4 steps) to 2.0 min (48 atoms, 20 k-points, 5 steps) on 16 vCPUs (AMD EPYC), summing to 4.9 min.", "r²SCAN single point, 8 runs: from 35 s (12 atoms, 768 k-points) to 1.8 min (48 atoms, 35 k-points, cell with vacuum) on 16 vCPUs (AMD EPYC), summing to 9.1 min.", "Together these used 5.0 vCPU-hours.", "These runs were for 4 cuts of its faces together."]}}